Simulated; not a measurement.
{"series": "on α-cristobalite SiO₂(101) with 4.9 single silanols per nm²: first ZrCl₄ binds at O–H and loses Cl as HCl; then H₂O replaces the grafted group's Cl with OH, releasing HCl (three times); and in this step MMe₃ binds at the grafted group's O–H and loses Me as CH₄", "what_changes": "the central atom M", "about": "These values are gathered from the members' own records, and the series may have further members that aren't given here. A pair of members is compared in the methods that have both. The methods disagree on it if two put it in opposite orders, each by more than any stated margin, and it's otherwise too close to tell if one is within that margin. Signs are counted likewise. A percentage is null where the mean size is within the margin. Agreement between methods doesn't show that they're right.", "quantities": [{"quantity": "the barrier from the lowest earlier minimum on the surface to the saddle, in eV", "methods_and_checks": ["Plane-wave PAW DFT on slabs in VASP 6.6.1, with no zero-point terms. A learned potential proposed the structures, r²SCAN+rVV10 converged them, and any other method is a single point on those. This sort of step missed our check against measurements. Against 4 measured apparent activation energies, of silanes with silica's OH and of water with Al–CH₃, with zero-point terms added, r²SCAN+rVV10 was off by 0.27 eV on average (31% of their mean size), and too low in 2. On the same structures the error was 0.26 eV (30%) in HSE06-D3(BJ), 0.28 eV (33%) in rev-vdW-DF2, 0.48 eV (56%) in RPBE. Of 5 differences over 0.3 eV between those cases, r²SCAN+rVV10 had the right sign in 3, and was off by 0.45 eV (55%) on average. One reference was measured in supercritical CO₂, and one is our slope through two measured rates. No barrier of a metal precursor, or on a nitride, was checked. As a rough test of energies, one molecule's ligand exchanges in r²SCAN+rVV10 released this share of a whole cycle's measured heat, which includes the film's condensation: 72% for Al₂O₃. These checks, and any counts of repeated searches, are from calculations in our DFT code, another code. On our DFT code's structures for 81 cases, VASP's barriers and energies differed from that code's by a mean 0.016 eV in r²SCAN+rVV10 (1.4% of their mean size), by 0.009 eV or less in HSE06-D3(BJ) and RPBE (under 1%), and by 0.031 eV in rev-vdW-DF2 (3%). In the 38 quickest of 64 cases that were repeated whole, r²SCAN+rVV10's values differed by a median 0.013 eV (1%). But three of those searches ended with another path or site, and had values up to fourfold, or 1.5 eV, apart. RPBE has no dispersion term, so can put a state that dispersion binds, as it does a large adsorbed molecule, far too high. The methods' agreement is therefore also counted without it."], "members": [{"member": "Al (monomer)", "note": "Its value was withheld."}, {"member": "Ga", "note": "In such a lowest product the bridging O usually keeps an H, and the graft can gain a further bond to the surface, which the value includes.", "r²SCAN+rVV10": 0.8, "HSE06-D3(BJ)": 0.73, "rev-vdW-DF2": 0.69, "RPBE": 0.72}, {"member": "In", "note": "Its own record lists a doubt. In such a lowest product the bridging O usually keeps an H, and the graft can gain a further bond to the surface, which the value includes.", "r²SCAN+rVV10": 0.51, "HSE06-D3(BJ)": 0.57, "rev-vdW-DF2": 0.47, "RPBE": 0.64}], "agreement": {"margin": 0.03, "all methods but RPBE": {"on_each_member's_sign": {"agree": 2, "disagree": 0}, "on_each_pair's_order": {"agree": 1, "disagree": 0}}, "all methods": {"on_each_member's_sign": {"agree": 2, "disagree": 0}, "on_each_pair's_order": {"agree": 1, "disagree": 0}}, "HSE06-D3(BJ) against r²SCAN+rVV10": {"on_each_member's_sign": {"agree": 2, "disagree": 0}, "on_each_pair's_order": {"agree": 1, "disagree": 0}, "mean_difference": -0.005, "mean_absolute_difference_as_percent_of_the_mean_size": 9.9, "mean_absolute_difference_in_changes_between_members_as_percent_of_their_mean_size": 44.8}, "rev-vdW-DF2 against r²SCAN+rVV10": {"on_each_member's_sign": {"agree": 2, "disagree": 0}, "on_each_pair's_order": {"agree": 1, "disagree": 0}, "mean_difference": -0.075, "mean_absolute_difference_as_percent_of_the_mean_size": 11.5, "mean_absolute_difference_in_changes_between_members_as_percent_of_their_mean_size": 24.1}, "RPBE against r²SCAN+rVV10": {"on_each_member's_sign": {"agree": 2, "disagree": 0}, "on_each_pair's_order": {"agree": 1, "disagree": 0}, "mean_difference": 0.025, "mean_absolute_difference_as_percent_of_the_mean_size": 16.0, "mean_absolute_difference_in_changes_between_members_as_percent_of_their_mean_size": 72.4}}}, {"quantity": "the largest rise on the whole way from the reactants to the products, any desorption included, in eV", "methods_and_checks": ["Plane-wave PAW DFT on slabs in VASP 6.6.1, with no zero-point terms. A learned potential proposed the structures, r²SCAN+rVV10 converged them, and any other method is a single point on those. This sort of step missed our check against measurements. Against 4 measured apparent activation energies, of silanes with silica's OH and of water with Al–CH₃, with zero-point terms added, r²SCAN+rVV10 was off by 0.27 eV on average (31% of their mean size), and too low in 2. On the same structures the error was 0.26 eV (30%) in HSE06-D3(BJ), 0.28 eV (33%) in rev-vdW-DF2, 0.48 eV (56%) in RPBE. Of 5 differences over 0.3 eV between those cases, r²SCAN+rVV10 had the right sign in 3, and was off by 0.45 eV (55%) on average. One reference was measured in supercritical CO₂, and one is our slope through two measured rates. No barrier of a metal precursor, or on a nitride, was checked. As a rough test of energies, one molecule's ligand exchanges in r²SCAN+rVV10 released this share of a whole cycle's measured heat, which includes the film's condensation: 72% for Al₂O₃. These checks, and any counts of repeated searches, are from calculations in our DFT code, another code. On our DFT code's structures for 81 cases, VASP's barriers and energies differed from that code's by a mean 0.016 eV in r²SCAN+rVV10 (1.4% of their mean size), by 0.009 eV or less in HSE06-D3(BJ) and RPBE (under 1%), and by 0.031 eV in rev-vdW-DF2 (3%). In the 38 quickest of 64 cases that were repeated whole, r²SCAN+rVV10's values differed by a median 0.013 eV (1%). But three of those searches ended with another path or site, and had values up to fourfold, or 1.5 eV, apart. RPBE has no dispersion term, so can put a state that dispersion binds, as it does a large adsorbed molecule, far too high. The methods' agreement is therefore also counted without it."], "members": [{"member": "Al (monomer)", "note": "Its value was withheld."}, {"member": "Ga", "note": "In such a lowest product the bridging O usually keeps an H, and the graft can gain a further bond to the surface, which the value includes.", "r²SCAN+rVV10": 0.8, "HSE06-D3(BJ)": 0.73, "rev-vdW-DF2": 0.69, "RPBE": 0.85}, {"member": "In", "note": "Its own record lists a doubt. In such a lowest product the bridging O usually keeps an H, and the graft can gain a further bond to the surface, which the value includes.", "r²SCAN+rVV10": 0.51, "HSE06-D3(BJ)": 0.57, "rev-vdW-DF2": 0.47, "RPBE": 0.8}], "agreement": {"margin": 0.03, "all methods but RPBE": {"on_each_member's_sign": {"agree": 2, "disagree": 0}, "on_each_pair's_order": {"agree": 1, "disagree": 0}}, "all methods": {"on_each_member's_sign": {"agree": 2, "disagree": 0}, "on_each_pair's_order": {"agree": 1, "disagree": 0}}, "HSE06-D3(BJ) against r²SCAN+rVV10": {"on_each_member's_sign": {"agree": 2, "disagree": 0}, "on_each_pair's_order": {"agree": 1, "disagree": 0}, "mean_difference": -0.005, "mean_absolute_difference_as_percent_of_the_mean_size": 9.9, "mean_absolute_difference_in_changes_between_members_as_percent_of_their_mean_size": 44.8}, "rev-vdW-DF2 against r²SCAN+rVV10": {"on_each_member's_sign": {"agree": 2, "disagree": 0}, "on_each_pair's_order": {"agree": 1, "disagree": 0}, "mean_difference": -0.075, "mean_absolute_difference_as_percent_of_the_mean_size": 11.5, "mean_absolute_difference_in_changes_between_members_as_percent_of_their_mean_size": 24.1}, "RPBE against r²SCAN+rVV10": {"on_each_member's_sign": {"agree": 2, "disagree": 0}, "on_each_pair's_order": {"agree": 1, "disagree": 0}, "mean_difference": 0.17, "mean_absolute_difference_as_percent_of_the_mean_size": 26.0, "mean_absolute_difference_in_changes_between_members_as_percent_of_their_mean_size": 82.8}}}, {"quantity": "the saddle's energy from the gas, in eV", "methods_and_checks": ["Plane-wave PAW DFT on slabs in VASP 6.6.1, with no zero-point terms. A learned potential proposed the structures, r²SCAN+rVV10 converged them, and any other method is a single point on those. This sort of step missed our check against measurements. Against 4 measured apparent activation energies, of silanes with silica's OH and of water with Al–CH₃, with zero-point terms added, r²SCAN+rVV10 was off by 0.27 eV on average (31% of their mean size), and too low in 2. On the same structures the error was 0.26 eV (30%) in HSE06-D3(BJ), 0.28 eV (33%) in rev-vdW-DF2, 0.48 eV (56%) in RPBE. Of 5 differences over 0.3 eV between those cases, r²SCAN+rVV10 had the right sign in 3, and was off by 0.45 eV (55%) on average. One reference was measured in supercritical CO₂, and one is our slope through two measured rates. No barrier of a metal precursor, or on a nitride, was checked. As a rough test of energies, one molecule's ligand exchanges in r²SCAN+rVV10 released this share of a whole cycle's measured heat, which includes the film's condensation: 72% for Al₂O₃. These checks, and any counts of repeated searches, are from calculations in our DFT code, another code. On our DFT code's structures for 81 cases, VASP's barriers and energies differed from that code's by a mean 0.016 eV in r²SCAN+rVV10 (1.4% of their mean size), by 0.009 eV or less in HSE06-D3(BJ) and RPBE (under 1%), and by 0.031 eV in rev-vdW-DF2 (3%). In the 38 quickest of 64 cases that were repeated whole, r²SCAN+rVV10's values differed by a median 0.013 eV (1%). But three of those searches ended with another path or site, and had values up to fourfold, or 1.5 eV, apart. RPBE has no dispersion term, so can put a state that dispersion binds, as it does a large adsorbed molecule, far too high. The methods' agreement is therefore also counted without it."], "members": [{"member": "Al (monomer)", "note": "Its value was withheld."}, {"member": "Ga", "note": "In such a lowest product the bridging O usually keeps an H, and the graft can gain a further bond to the surface, which the value includes.", "r²SCAN+rVV10": -0.19, "HSE06-D3(BJ)": -0.1, "rev-vdW-DF2": -0.07, "RPBE": 0.85}, {"member": "In", "note": "Its own record lists a doubt. In such a lowest product the bridging O usually keeps an H, and the graft can gain a further bond to the surface, which the value includes.", "r²SCAN+rVV10": -0.42, "HSE06-D3(BJ)": -0.35, "rev-vdW-DF2": -0.27, "RPBE": 0.8}], "agreement": {"margin": 0.03, "all methods but RPBE": {"on_each_member's_sign": {"agree": 2, "disagree": 0}, "on_each_pair's_order": {"agree": 1, "disagree": 0}}, "all methods": {"on_each_member's_sign": {"agree": 0, "disagree": 2}, "on_each_pair's_order": {"agree": 1, "disagree": 0}}, "HSE06-D3(BJ) against r²SCAN+rVV10": {"on_each_member's_sign": {"agree": 2, "disagree": 0}, "on_each_pair's_order": {"agree": 1, "disagree": 0}, "mean_difference": 0.08, "mean_absolute_difference_as_percent_of_the_mean_size": 26.2, "mean_absolute_difference_in_changes_between_members_as_percent_of_their_mean_size": 8.7}, "rev-vdW-DF2 against r²SCAN+rVV10": {"on_each_member's_sign": {"agree": 2, "disagree": 0}, "on_each_pair's_order": {"agree": 1, "disagree": 0}, "mean_difference": 0.135, "mean_absolute_difference_as_percent_of_the_mean_size": 44.3, "mean_absolute_difference_in_changes_between_members_as_percent_of_their_mean_size": 13.0}, "RPBE against r²SCAN+rVV10": {"on_each_member's_sign": {"agree": 0, "disagree": 2}, "on_each_pair's_order": {"agree": 1, "disagree": 0}, "mean_difference": 1.13, "mean_absolute_difference_as_percent_of_the_mean_size": 370.5, "mean_absolute_difference_in_changes_between_members_as_percent_of_their_mean_size": 78.3}}}, {"quantity": "the adsorption energy, in eV", "methods_and_checks": ["Plane-wave PAW DFT on slabs in VASP 6.6.1, with no zero-point terms. A learned potential proposed the structures, r²SCAN+rVV10 converged them, and any other method is a single point on those. This sort of step missed our check against measurements. Against 4 measured apparent activation energies, of silanes with silica's OH and of water with Al–CH₃, with zero-point terms added, r²SCAN+rVV10 was off by 0.27 eV on average (31% of their mean size), and too low in 2. On the same structures the error was 0.26 eV (30%) in HSE06-D3(BJ), 0.28 eV (33%) in rev-vdW-DF2, 0.48 eV (56%) in RPBE. Of 5 differences over 0.3 eV between those cases, r²SCAN+rVV10 had the right sign in 3, and was off by 0.45 eV (55%) on average. One reference was measured in supercritical CO₂, and one is our slope through two measured rates. No barrier of a metal precursor, or on a nitride, was checked. As a rough test of energies, one molecule's ligand exchanges in r²SCAN+rVV10 released this share of a whole cycle's measured heat, which includes the film's condensation: 72% for Al₂O₃. These checks, and any counts of repeated searches, are from calculations in our DFT code, another code. On our DFT code's structures for 81 cases, VASP's barriers and energies differed from that code's by a mean 0.016 eV in r²SCAN+rVV10 (1.4% of their mean size), by 0.009 eV or less in HSE06-D3(BJ) and RPBE (under 1%), and by 0.031 eV in rev-vdW-DF2 (3%). In the 38 quickest of 64 cases that were repeated whole, r²SCAN+rVV10's values differed by a median 0.013 eV (1%). But three of those searches ended with another path or site, and had values up to fourfold, or 1.5 eV, apart. RPBE has no dispersion term, so can put a state that dispersion binds, as it does a large adsorbed molecule, far too high. The methods' agreement is therefore also counted without it."], "members": [{"member": "Al (monomer)", "note": "Its own record lists a doubt. In such a lowest product the bridging O usually keeps an H, and the graft can gain a further bond to the surface, which the value includes.", "r²SCAN+rVV10": -1.65, "HSE06-D3(BJ)": -1.51, "rev-vdW-DF2": -1.4, "RPBE": -0.47}, {"member": "Ga", "note": "In such a lowest product the bridging O usually keeps an H, and the graft can gain a further bond to the surface, which the value includes.", "r²SCAN+rVV10": -0.99, "HSE06-D3(BJ)": -0.84, "rev-vdW-DF2": -0.76, "RPBE": 0.14}, {"member": "In", "note": "Its own record lists a doubt. In such a lowest product the bridging O usually keeps an H, and the graft can gain a further bond to the surface, which the value includes.", "r²SCAN+rVV10": -0.94, "HSE06-D3(BJ)": -0.92, "rev-vdW-DF2": -0.75, "RPBE": 0.17}], "agreement": {"margin": 0.03, "all methods but RPBE": {"on_each_member's_sign": {"agree": 3, "disagree": 0}, "on_each_pair's_order": {"agree": 2, "disagree": 1}}, "all methods": {"on_each_member's_sign": {"agree": 1, "disagree": 2}, "on_each_pair's_order": {"agree": 2, "disagree": 1}}, "HSE06-D3(BJ) against r²SCAN+rVV10": {"on_each_member's_sign": {"agree": 3, "disagree": 0}, "on_each_pair's_order": {"agree": 2, "disagree": 1}, "mean_difference": 0.103, "mean_absolute_difference_as_percent_of_the_mean_size": 8.7, "mean_absolute_difference_in_changes_between_members_as_percent_of_their_mean_size": 18.3}, "rev-vdW-DF2 against r²SCAN+rVV10": {"on_each_member's_sign": {"agree": 3, "disagree": 0}, "on_each_pair's_order": {"agree": 2, "disagree": 0, "too_close_to_tell": 1}, "mean_difference": 0.223, "mean_absolute_difference_as_percent_of_the_mean_size": 18.7, "mean_absolute_difference_in_changes_between_members_as_percent_of_their_mean_size": 8.5}, "RPBE against r²SCAN+rVV10": {"on_each_member's_sign": {"agree": 1, "disagree": 2}, "on_each_pair's_order": {"agree": 2, "disagree": 0, "too_close_to_tell": 1}, "mean_difference": 1.14, "mean_absolute_difference_as_percent_of_the_mean_size": 95.5, "mean_absolute_difference_in_changes_between_members_as_percent_of_their_mean_size": 9.9}}}, {"quantity": "the reaction energy, in eV", "methods_and_checks": ["Plane-wave PAW DFT on slabs in VASP 6.6.1, with no zero-point terms. A learned potential proposed the structures, r²SCAN+rVV10 converged them, and any other method is a single point on those. This sort of step missed our check against measurements. Against 4 measured apparent activation energies, of silanes with silica's OH and of water with Al–CH₃, with zero-point terms added, r²SCAN+rVV10 was off by 0.27 eV on average (31% of their mean size), and too low in 2. On the same structures the error was 0.26 eV (30%) in HSE06-D3(BJ), 0.28 eV (33%) in rev-vdW-DF2, 0.48 eV (56%) in RPBE. Of 5 differences over 0.3 eV between those cases, r²SCAN+rVV10 had the right sign in 3, and was off by 0.45 eV (55%) on average. One reference was measured in supercritical CO₂, and one is our slope through two measured rates. No barrier of a metal precursor, or on a nitride, was checked. As a rough test of energies, one molecule's ligand exchanges in r²SCAN+rVV10 released this share of a whole cycle's measured heat, which includes the film's condensation: 72% for Al₂O₃. These checks, and any counts of repeated searches, are from calculations in our DFT code, another code. On our DFT code's structures for 81 cases, VASP's barriers and energies differed from that code's by a mean 0.016 eV in r²SCAN+rVV10 (1.4% of their mean size), by 0.009 eV or less in HSE06-D3(BJ) and RPBE (under 1%), and by 0.031 eV in rev-vdW-DF2 (3%). In the 38 quickest of 64 cases that were repeated whole, r²SCAN+rVV10's values differed by a median 0.013 eV (1%). But three of those searches ended with another path or site, and had values up to fourfold, or 1.5 eV, apart. RPBE has no dispersion term, so can put a state that dispersion binds, as it does a large adsorbed molecule, far too high. The methods' agreement is therefore also counted without it."], "members": [{"member": "Al (monomer)", "note": "Its own record lists a doubt. In such a lowest product the bridging O usually keeps an H, and the graft can gain a further bond to the surface, which the value includes.", "r²SCAN+rVV10": -3.53, "HSE06-D3(BJ)": -3.31, "rev-vdW-DF2": -3.21, "RPBE": -2.36}, {"member": "Ga", "note": "In such a lowest product the bridging O usually keeps an H, and the graft can gain a further bond to the surface, which the value includes.", "r²SCAN+rVV10": -2.53, "HSE06-D3(BJ)": -2.43, "rev-vdW-DF2": -2.36, "RPBE": -1.81}, {"member": "In", "note": "Its own record lists a doubt. In such a lowest product the bridging O usually keeps an H, and the graft can gain a further bond to the surface, which the value includes.", "r²SCAN+rVV10": -2.6, "HSE06-D3(BJ)": -2.49, "rev-vdW-DF2": -2.44, "RPBE": -1.9}], "agreement": {"margin": 0.03, "all methods but RPBE": {"on_each_member's_sign": {"agree": 3, "disagree": 0}, "on_each_pair's_order": {"agree": 3, "disagree": 0}}, "all methods": {"on_each_member's_sign": {"agree": 3, "disagree": 0}, "on_each_pair's_order": {"agree": 3, "disagree": 0}}, "HSE06-D3(BJ) against r²SCAN+rVV10": {"on_each_member's_sign": {"agree": 3, "disagree": 0}, "on_each_pair's_order": {"agree": 3, "disagree": 0}, "mean_difference": 0.143, "mean_absolute_difference_as_percent_of_the_mean_size": 5.0, "mean_absolute_difference_in_changes_between_members_as_percent_of_their_mean_size": 12.0}, "rev-vdW-DF2 against r²SCAN+rVV10": {"on_each_member's_sign": {"agree": 3, "disagree": 0}, "on_each_pair's_order": {"agree": 3, "disagree": 0}, "mean_difference": 0.217, "mean_absolute_difference_as_percent_of_the_mean_size": 7.5, "mean_absolute_difference_in_changes_between_members_as_percent_of_their_mean_size": 16.0}, "RPBE against r²SCAN+rVV10": {"on_each_member's_sign": {"agree": 3, "disagree": 0}, "on_each_pair's_order": {"agree": 3, "disagree": 0}, "mean_difference": 0.863, "mean_absolute_difference_as_percent_of_the_mean_size": 29.9, "mean_absolute_difference_in_changes_between_members_as_percent_of_their_mean_size": 47.0}}}]}